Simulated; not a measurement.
{"formula": "Ca3Al2N4", "space_group": "C2/c", "property": "point defect", "of": {"defect": "interstitial H"}, "method": {"name": "DD-RSH-CAM supercell at one k-point, with the atoms held where r²SCAN left them after a search in PBEsol, and corrected for its size", "program": "VASP 6.6.1, with our DFT code for the band gap and the permittivities, and pydefect 0.10.1 for the correction", "known_error": "Hydrogen's levels were 0.13 eV from measured ones on average in eight semiconductors, though in wide gaps it came out deep where a shallow state is also seen."}, "notes": ["Charges from +1 to −1 were calculated, in a supercell of 72 atoms whose images lie 9.9 Å apart. There, at one mean-value k-point, away from Γ, VASP relaxed twelve defect structures with PBEsol, and then, with r²SCAN, the best at each charge that the defect held. A relaxation stops, often at its first step in the second functional, once it is predicted to gain under 4 meV more in the first or 8 meV in the second, and that gain is counted. One that runs out of steps may have up to 50 meV left. The size correction (after Kumagai and Oba) uses a static permittivity of 15 to 20 by axis.", "Only its likeliest places were calculated, so a lower one may have been missed. Only the nearest neighbours are listed, so longer bonds may be left out.", "The remaining notes are on the crystal's structure and ground state.", "The gap in r²SCAN is typically 20 to 30% too narrow, by our tests."], "caution": "Some of these results are doubtful; see the notes after them.", "structure": {"cell": {"a": 10.553, "b": 8.23, "c": 5.495, "beta": 92.14}, "sites": [["Ca", "4e", 0, 0.1014, 0.25], ["Ca", "8f", 0.1157, 0.362, 0.546], ["Al", "8f", 0.2047, 0.1187, 0.912], ["N", "8f", 0.1221, 0.319, 0.0194], ["N", "8f", 0.1632, 0.0734, 0.5817]], "relaxed_in": "r²SCAN", "starting_structure": "a measured one from the Crystallography Open Database"}, "values": {"host_band_gap_eV": 4.49, "stable_charges": null, "transition_levels": [{"charges": "+1/-1", "above_valence_band_eV": null, "below_conduction_band_eV": null}]}, "ground_state": {"method": "r²SCAN", "program": "our DFT code", "energy_above_hull_meV_per_atom": 0, "magnetic_order": "none"}, "notes_on_the_results": {"notes": ["VASP then ran DD-RSH-CAM on two of the defect's structures and on the perfect cell, with the atoms held. Those are the states that were stable in r²SCAN or might become so, and the hybrid hasn't tested any other charge. The valence-band top is the perfect cell's highest level, moved by r²SCAN's step from its k-point to the true top, and the gap of 4.5 eV is DD-RSH-CAM's by our DFT code. DD-RSH-CAM's share of exact exchange falls from 100% at short range to 20% at long range, which is the inverse of the crystal's electronic permittivity, and is half way between at 0.3 Å.", "As the Fermi level rises through the gap, the defect's charge seems to go from +1 to −1. (+1/−1) isn't settled: at a charge of 0, the search for a trapped electron found only one that has at most a quarter of its orbital on any one atom, and whose depth this method can't give. Whatever that state's energy, the charges +1 and −1 cross 2.74 eV above the valence-band top and 1.75 eV below the conduction-band bottom, so the donor level is at least that deep. The charge of −1 may not be stable at all, since the state at a charge of 0 may lie lower.", "Counting from the valence-band top, the study from r²SCAN's energies, in HSE06's gap of 3.7 eV, has (+1/−1) unsettled at 2.22 eV.", "At a charge of +1, it has 1 N at 1.03 Å. At a charge of −1, it has 4 Ca at 2.04 to 2.13 Å and 2 N at 2.46 Å.", "Another form of this crystal is 5 meV per atom lower, so this one may be unstable to a distortion that this supercell can't hold."]}, "run_times": {"this_property": ["Our DFT code, r²SCAN DFPT permittivity and Born charges with their ground state (18 atoms, 72 k-points, further k-points of its own for the field's response): 42 s on 4 vCPUs (Intel Xeon 6975P-C).", "Our DFT code, RPA@r²SCAN dielectric matrix at one q-point with its ground state (18 atoms, 2 k-points, 995 empty bands, 150 eV screening cutoff): 17 s on 16 vCPUs (AMD EPYC).", "Our DFT code, DD-RSH-CAM single point (18 atoms, 50 k-points): 84 s on 16 vCPUs (AMD EPYC).", "Our DFT code, DD-RSH-CAM's screened stand-in single point with band energies (18 atoms, 50 k-points, bands at 2 k-points): 2.0 min on 16 vCPUs (AMD EPYC).", "Our DFT code, r²SCAN single point (18 atoms, 48 k-points): 7 s on 4 vCPUs (AMD EPYC).", "Our DFT code, HSE06 single point with band energies (18 atoms, 50 k-points, bands at 2 k-points): 86 s on 16 vCPUs (AMD EPYC).", "Our DFT code, r²SCAN single point with band energies (18 atoms, 90 k-points, bands at 4 k-points): 13 s on 4 vCPUs (AMD EPYC).", "Our DFT code, r²SCAN DFPT Γ-point phonons, permittivity and Born charges with their ground state (18 atoms, 72 k-points, further k-points of its own for the field's response): 33 s on 16 vCPUs (AMD EPYC).", "pydefect, finite-size charge corrections, 19 runs: 2 to 3 s each on 4 vCPUs, summing to 46 s.", "Its runs, timed or not, include those on the perfect crystal, and the semilocal search for the defect's structures."]}}